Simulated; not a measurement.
{"formula": "ScAuSn", "space_group": "F-43m", "property": "surface energy and band edges", "of": {"face": "(3 1 1)", "terminations": ["Au, with Sn at 0.49 Å beneath it as cut", "Sc, with Sn at 0.97 Å beneath it as cut"]}, "method": {"name": "r²SCAN on a slab", "program": "dft"}, "notes": ["The cut breaks 14.4 Sc–Sn (3.23 Å), 8.7 Au–Sn (2.80 Å) and 8.7 Sc–Au (2.80 Å) bonds per nm², for the two new faces together.", "The slab's two sides differ, so its energy and stress are their means, and any pair of numbers is in the order of the terminations.", "The slab is bare and stoichiometric. A learned potential (PET-OMat) chose its cut.", "The values leave out spin–orbit coupling.", "The remaining notes are on the crystal's structure and ground state.", "In an intermetallic compound, boride, carbide or silicide of a transition metal, the gap in r²SCAN can be too wide as well as too narrow.", "With spin–orbit coupling a gap in r²SCAN is usually too narrow, so it needn't be nearer the real one than the gap without."], "caution": "Some of these results are doubtful; see the notes after them.", "values": {"mean_surface_energy_J_per_m2": null, "ionisation_energy_eV": null, "electron_affinity_eV": null}, "structure": {"cell": {"a": 6.464}, "sites": [["Sc", "4a", 0, 0, 0], ["Au", "4c", 0.25, 0.25, 0.25], ["Sn", "4b", 0.5, 0.5, 0.5]], "relaxed_in": "r²SCAN", "starting_structure": "a measured one from the Crystallography Open Database", "slab": {"atoms": 33, "thickness_A": 21.4, "surface_cell": {"a": 4.57, "b": 7.92, "gamma": 106.8}}}, "ground_state": {"method": "r²SCAN", "program": "dft", "energy_above_hull_meV_per_atom": 0, "magnetic_order": "none"}, "notes_on_the_results": {"notes": ["As cut, the slab seems to have an electric field inside, from a polar cut or from charge that passes between its sides, and it wasn't relaxed. Another termination of this face needn't have one. Such a field tilts a slab's levels, and makes its energy depend on its thickness. So its figures are unreliable, and none is given as a value."], "on_the_method": {"known_error": "None applies, since it gives no value."}}, "run_times": {"this_property": ["The learned potential PET-OMat, first guess at the structure, which DFT may not use (3 atoms): 8 s on 4 vCPUs (Intel Xeon).", "The learned potential PET-OMat, screening and relaxations of candidate slabs, 4 runs (at most 128 atoms): from 34 s (1 face) to 2.6 min (8 faces) on 16 vCPUs (AMD EPYC), summing to 4.5 min.", "r²SCAN single point, 10 runs: from 10 s (3 atoms, 490 k-points) to 1.7 min (3 atoms, 3,132 k-points) on 4 vCPUs (AMD EPYC), summing to 6.9 min.", "r²SCAN single point, 13 runs: from 19 s (6 atoms, 1,428 k-points) to 5.1 min (66 atoms, 42 k-points, cell with vacuum) on 16 vCPUs (AMD EPYC), summing to 24 min.", "r²SCAN relaxation in a fixed cell, 8 runs (cell with vacuum): from 30 s (21 atoms, 20 k-points, 5 steps) to 4.8 min (66 atoms, 20 k-points, 5 steps) on 16 vCPUs (AMD EPYC), summing to 12 min.", "r²SCAN single point with band energies (42 atoms, 25 k-points, bands at 16 k-points, cell with vacuum): 64 s on 16 vCPUs (AMD EPYC).", "r²SCAN single point with band energies, 2 runs (3 atoms, bands at 1 k-point): 5 s (6×6×6 k-mesh) and 5 s (7×7×7 k-mesh) on 4 vCPUs (AMD EPYC).", "HSE06 single point with band energies (3 atoms, 6×6×6 k-mesh, bands at 1 k-point): 13 s on 16 vCPUs (AMD EPYC).", "HSE06 single point, 2 runs (cell with vacuum): 10 min (21 atoms, 20 k-points) and 13 min (30 atoms, 9 k-points) on 16 vCPUs (AMD EPYC).", "HSE06 single point (48 atoms, 9 k-points, cell with vacuum): 53 min on 32 vCPUs (AMD EPYC).", "Together these used 46 vCPU-hours.", "These runs were for 5 cuts of its faces together."]}}